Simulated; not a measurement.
{"formula": "CsRaTaS4", "space_group": "P2_1/m", "property": "electric field gradients and quadrupole couplings", "method": {"name": "r²SCAN+rVV10", "program": "dft", "known_error": "In our tests on 74 crystals, 83 quadrupole couplings of various elements lay typically 10% from the measured ones, and within 25% four times in five, though small ones can be far off."}, "notes": ["The gradients are for atoms at rest. Vzz is the tensor's principal value of largest size. A coupling is the size of eQVzz/h, for the isotope's tabulated quadrupole moment Q (Stone, IAEA, INDC(NDS)-0833, 2021). A site's number counts its element's sites in the structure's order.", "Spin–orbit coupling is left out, which can move the gradients at and beside Ta. In our tests it moved some heavy elements' by next to nothing, and Bi's in Bi₂Se₃ by over half.", "We haven't compared a gradient at Ra with measurement, so the known error doesn't cover it.", "The remaining notes are on the crystal's structure and ground state.", "Nearly all the compounds of Ra from which the hull is built are copies of like elements' compounds, so a missing competing phase is likelier than usual.", "The gap in r²SCAN+rVV10 is typically 20 to 30% too narrow, by our tests."], "caution": "Some of these results are doubtful; see the notes after them.", "values": {"sites": {"Cs": {"Vzz_1e21_V_per_m2": 2.68, "asymmetry": 0.8, "isotope": "133Cs", "quadrupole_coupling_size_MHz": 0.222, "highest_NQR_line_MHz": 0.044}, "Ra": {"Vzz_1e21_V_per_m2": -17.7, "asymmetry": 0.54}, "Ta": {"Vzz_1e21_V_per_m2": -9.96, "asymmetry": 0.47, "isotope": "181Ta", "quadrupole_coupling_size_MHz": 763, "highest_NQR_line_MHz": 160}, "S1": {"Vzz_1e21_V_per_m2": -0.94, "asymmetry": 0.25, "Vzz_axis": "at 23° to its shortest bond (to Ta)", "isotope": "33S", "quadrupole_coupling_size_MHz": 1.57, "highest_NQR_line_MHz": 0.796}, "S2": {"Vzz_1e21_V_per_m2": 1.36, "asymmetry": 0.63, "Vzz_axis": "at 80° to its shortest bond (to Ta)", "isotope": "33S", "quadrupole_coupling_size_MHz": 2.28, "highest_NQR_line_MHz": 1.22}, "S3": {"Vzz_1e21_V_per_m2": -1.72, "asymmetry": 0.35, "Vzz_axis": "towards a neighbouring Ta", "isotope": "33S", "quadrupole_coupling_size_MHz": 2.89, "highest_NQR_line_MHz": 1.48}}}, "structure": {"cell": {"a": 6.954, "b": 7.093, "c": 9.838, "beta": 109.74}, "sites": [["Cs", "2e", 0.1612, 0.25, 0.4121], ["Ra", "2e", 0.2826, 0.25, 0.9702], ["Ta", "2e", 0.6764, 0.25, 0.7893], ["S", "2e", 0.8452, 0.25, 0.0339], ["S", "2e", 0.9009, 0.25, 0.6683], ["S", "4f", 0.5305, 0.0052, 0.2614]], "relaxed_in": "r²SCAN+rVV10", "starting_structure": "a guess, made by putting other elements into another crystal's structure, with its cell estimated from like compounds, by learned potentials and a fit to DFT's volumes"}, "ground_state": {"method": "r²SCAN+rVV10", "program": "dft", "energy_above_hull_meV_per_atom": 1, "magnetic_order": "none"}, "notes_on_the_results": {"notes": ["By Löwdin's projections, S1's p orbital along the axis of Vzz holds 1.51 electrons, and the two across it 1.57 each on average; S2's p orbital along the axis of Vzz holds 1.56 electrons, and the two across it 1.53 each on average; S3's p orbital along the axis of Vzz holds 1.49 electrons, and the two across it 1.55 each on average. These counts move charge from anions to cations, so they compare only between sites with like neighbours, and to about 0.03 electron. In our tests an imbalance of under 0.2 electron followed the gradient poorly.", "Where the asymmetry is near 1, Vzz's sign and axis say little."]}, "run_times": {"this_property": ["r²SCAN+rVV10 single point with electric field gradients (14 atoms, 90 k-points): 16 s on 16 vCPUs (Intel Xeon).", "r²SCAN+rVV10 single point (14 atoms, 90 k-points): 19 s on 16 vCPUs (Intel Xeon).", "Together these used 9.3 vCPU-minutes."]}}